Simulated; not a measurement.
{"formula": "CuB4O7", "space_group": "Cmcm", "property": "relaxed structure and formation energy", "method": {"name": "r²SCAN", "program": "dft", "known_error": "On oxides and halides in our tests, it missed measured formation enthalpies by 0.07 eV per atom and volumes by 1% on average. Its competing phases and elements may have used any of our builds. Put on one zero, their energies agreed within 0.13 meV per atom in nine of ten, but about one magnetic run in fifty ended in another state."}, "notes": ["A learned potential took the relaxation's first steps, and DFT finished it. No distortion of lower symmetry was looked for, except any that an order of spins or orbitals brings, so the crystal may be unstable against one.", "The hull is built from a list of measured and predicted phases of these elements, in the same method. Most of those were relaxed by a learned potential and then loosely by DFT, which in a few left the potential's cell as it was.", "In our tests the cohesive energies of 22 transition metals missed by 0.4 eV per atom on average, and a compound carries its elements' errors in proportion.", "A label such as B1 counts that element's sites, in the structure's order.", "The formation energy is relative to fcc Cu, α-rhombohedral B and O₂ molecules.", "Our list of phases has no other structure of this formula, so none was compared.", "Its gap is called direct or indirect in the zone of the magnetic cell, which is twice as large as the crystal's primitive cell and folds its bands.", "r²SCAN can choose the wrong magnetic order, or give one to a crystal that really has none."], "caution": "Some of these results are doubtful; see the notes after them.", "values": {"formation_energy_eV_per_atom": -2.255, "energy_above_hull_meV_per_atom": 25, "cohesive_energy_eV_per_atom": 6.3, "band_gap_eV": 1.89, "gap_is_direct": false, "least_direct_gap_eV": 1.92, "density_g_per_cm3": 4.07, "volume_Å3_per_atom": 7.44, "magnetic_order": "antiferromagnetic", "kind_of_order_is_decided_in_this_method": true, "net_moment_μB_per_formula_unit": 0.0, "dimensions_of_bonding": 3, "is_polar": false, "nearest_neighbours_Å": {"B–O": 1.42, "Cu–O": 1.96}, "neighbours": {"Cu": "5 O (4 at 1.96 and 1 at 2.30 Å) [CuO₅ square pyramid; 2 more O at 2.87 Å]", "B1": "4 O (2 at 1.45 and 2 at 1.53 Å)", "B2": "4 O (1 at 1.42, 2 at 1.45 and 1 at 1.57 Å)", "O1": "2 B at 1.42 Å (119° apart) and 1 Cu at 2.30 Å", "O2": "3 B (2 at 1.53 and 1 at 1.57 Å)", "O3": "2 B at 1.45 Å (126° apart) and 1 Cu at 1.96 Å"}, "shortest_distances_of_other_pairs_Å": {"Cu–Cu": 3.83}, "lowest_mixture_of_other_formulas": [{"formula": "CuB2O4", "space_group": "I-42d", "share_of_atoms": 0.583, "formation_energy_eV_per_atom": -2.092, "structure_is_from": "the Materials Project"}, {"formula": "B2O3", "space_group": "P3_121", "share_of_atoms": 0.417, "formation_energy_eV_per_atom": -2.544, "structure_is_from": "the Materials Project"}], "energy_above_that_mixture_meV_per_atom": 25}, "structure": {"cell": {"a": 10.8, "b": 6.477, "c": 5.107}, "sites": [["Cu", "4c", 0, 0.2207, 0.25], ["B", "8e", 0.2031, 0, 0], ["B", "8g", 0.1138, 0.6869, 0.25], ["O", "4c", 0, 0.576, 0.25], ["O", "8g", 0.2205, 0.5226, 0.25], ["O", "16h", 0.1269, 0.1833, 0.5202]], "relaxed_in": "r²SCAN", "before_relaxation": {"source": "a calculated one from the Materials Project", "space_group": "Cmcm", "cell": {"a": 10.88, "b": 6.556, "c": 5.156}, "sites": [["Cu", "4c", 0, 0.2212, 0.25], ["B", "8e", 0.2032, 0, 0], ["B", "8g", 0.1138, 0.688, 0.25], ["O", "4c", 0, 0.5783, 0.25], ["O", "8g", 0.2205, 0.5234, 0.25], ["O", "16h", 0.1273, 0.1827, 0.521]]}}, "notes_on_the_results": {"notes": ["Through its 5 O, Cu shares corners with 10 B. Through its 4 O, B1 shares corners with 2 Cu and 6 B (B–O–B 113 to 126°). Through its 4 O, B2 shares corners with 3 Cu and 5 B (B–O–B 118 to 126°).", "The relaxed crystal is itself among the listed phases, one from the Materials Project, and the Materials Project or the COD lists a sample in its space group.", "Without a U, the gap in r²SCAN of a compound with moments on an open d shell can be several times too narrow."]}, "run_times": {"relaxation_and_ground_state": ["r²SCAN single point, 6 runs (24 atoms): from 8 s (75 k-points, light settings) to 20 s (75 k-points, spin-polarised, light settings) on 4 vCPUs, summing to 86 s.", "r²SCAN single point, 10 runs (spin-polarised): from 6 s (48 atoms, 32 k-points, light settings) to 37 s (48 atoms, 126 k-points) on 16 vCPUs (AMD EPYC), summing to 1.9 min.", "r²SCAN relaxation, 2 runs (spin-polarised): 9 s (24 atoms, 75 k-points, 7 steps) and 42 s (48 atoms, 126 k-points, 4 steps) on 16 vCPUs (AMD EPYC).", "r²SCAN single point with band energies, 3 runs (48 atoms, 126 k-points, spin-polarised): from 48 s (bands at 15 k-points) to 74 s (bands at 145 k-points) on 16 vCPUs (AMD EPYC), summing to 3.0 min.", "Together these used 98 vCPU-minutes."]}}